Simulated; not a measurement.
{"material": "amorphous SiO₂/largely crystalline HfO₂ with an oxide layer of 50% Al and 50% Ra", "family": "dipole layers between amorphous silica and largely crystalline hafnia", "design": {"dopant": "Ra", "codopant": "Al", "share": 50}, "added_cations_1e14_per_cm2": {"Al": 3.63, "Ra": 3.63}, "method": "Learned potentials made this structure. NEP89 quenched the two films, and PET-MAD relaxed them, and then, with every mass set to 25 u, melted the middle of the stack at 5000 K, held it at 3200 K for 4.5 ps, cooled it to 1400 K in 9 ps and then to 100 K, and relaxed it. r²SCAN at 500 eV (PAW, Γ point, dipole correction) then relaxed it for up to 12 steps, towards 0.12 eV/Å. Atoms tagged 0 stayed where the potentials put them, and those tagged 2 moved as one body. The undoped stacks' and crystalline oxides' values were calculated beforehand in the DFT code, with the same PAW files. A threshold shift is the vacuum step of a blank, which is the same stack with a layer of HfO₂, less this stack's.", "check_against_measurements": "This method missed its check: for six elements, differences between mean shifts were 0.32 V off, where 0.25 was allowed and predicting no change gives 0.44. That supports a large change's direction, and not its size. The other quantities are unchecked. Measured with Al alone, in other stacks: +40 mV for each 10¹⁴/cm² (Suarez-Segovia et al., IEEE Electron Device Letters), and +0.12 V for 0.56 nm of its oxide (Zheng et al., IEEE Transactions on Electron Devices, 2022). No measured shift was compared for Ra.", "limits": "There is no silicon channel, gate metal or fixed charge, and the layer was put at the interface by hand. The potentials have no explicit long-range electrostatics. PET-MAD's energies favour large dipoles more than r²SCAN's do, so it probably exaggerates differences between layers. The slab's free faces can set its gap. The melt's height is fixed by an assumed volume for each oxide, which the added thickness mostly repeats.", "note": "This is one small glass. Its step scatters from glass to glass by 0.6 to 1.2 V, depending on the layer, so only the mean of many is a prediction. A state's shares are as the DFT code divides it among the atoms, and another division would give other shares.", "zero_of_the_shifts": "The blank only adds HfO₂ to HfO₂, which should shift nothing, yet its vacuum step lies 0.26 ± 0.05 V from that of the stack with no layer, for an unknown cause. So the zero of these shifts is unsure by about that much, and those from the blank were mostly more negative than the measured ones.", "threshold_shift_of_all_cells_V": {"mean": -0.494, "standard_error": 0.077, "cells": 127, "mean_from_the_stack_with_no_layer": -0.227}, "r2SCAN": {"vacuum_step_hafnia_less_silica_eV": 1.056, "slab_gap_eV": 2.941, "highest_filled_state_shares": {"O": 0.95, "Si": 0.0, "Hf": 0.04, "Al": 0.0, "Ra": 0.01}, "lowest_empty_state_shares": {"O": 0.62, "Si": 0.37, "Hf": 0.0, "Al": 0.0, "Ra": 0.0}, "threshold_shift_V": -2.846, "largest_force_left_eV_per_angstrom": 0.799, "dopants": {"Al": {"effective_coordination_number": 3.97, "oxygen_bond_angstrom": 1.766, "share_of_its_oxygens_on_Si": 0.5, "share_of_its_oxygens_on_Hf": 0.43}, "Ra": {"effective_coordination_number": 6.32, "oxygen_bond_angstrom": 2.792, "share_of_its_oxygens_on_Si": 0.42, "share_of_its_oxygens_on_Hf": 0.65}}, "Si_O_Si_bridges": 43, "oxygens_on_one_Si": 10, "O_O_bonds": 0}, "structure_from_the_learned_potentials": {"cell_angstrom": [10.5, 10.5, 29.0], "elements": "O O Si O Si O Si O O O O Si O Si O O Si O O O O O O Si O O O O Si O O O Si Si Si O O Si O O Si O Si O O Si Si O O Si O Si Si O Si Si O O O O O O O O O O O Si O O Si Si Hf O O Hf O Hf Hf O O O O O O Hf O Hf O O O O O Hf Hf O Hf Hf O O Hf Hf O O Hf Hf Hf O O Hf O Hf O O O O O O Hf Hf O O O Hf O Hf O O O O O O O O O O O O Hf O O O Hf Hf O Al O Ra O Al O O O O Ra Ra O Al O Al Ra O", "tags": "111000110001001010101111110011110111101001001100010100001011100110110101222222112212222211212222122111211211212111222212121211211121111121121121111111111111111111", "positions_angstrom": [[8.418, 3.494, 10.066], [3.385, 6.124, 9.686], [0.282, 6.538, 10.71], [10.055, 2.446, 8.813], [4.059, 4.326, 5.863], [10.076, 6.903, 7.655], [3.062, 6.18, 11.389], [9.274, 2.697, 14.971], [9.13, 8.247, 5.777], [6.52, 6.773, 7.618], [8.006, 0.011, 5.709], [3.941, 7.982, 9.87], [5.602, 4.932, 5.798], [1.937, 6.441, 5.556], [1.095, 7.453, 9.615], [5.473, 0.71, 6.446], [7.441, 5.336, 13.124], [7.048, 4.171, 7.85], [7.34, 6.5, 11.967], [9.766, 10.467, 7.562], [8.703, 0.377, 9.949], [5.502, 7.926, 9.655], [3.365, 9.26, 9.117], [2.99, 0.412, 9.159], [3.617, 3.575, 9.856], [8.258, 3.992, 12.841], [3.003, 5.303, 5.017], [2.064, 6.485, 7.181], [8.833, 0.074, 11.558], [8.103, 6.02, 14.418], [1.294, 4.294, 9.003], [3.735, 5.128, 12.338], [3.913, 1.186, 6.29], [8.229, 7.687, 11.302], [7.274, 3.193, 9.067], [4.107, 0.976, 10.213], [1.493, 6.048, 11.693], [9.46, 9.825, 6.072], [5.922, 4.852, 13.538], [7.665, 1.368, 7.903], [1.809, 9.397, 5.813], [8.022, 7.712, 9.672], [6.841, 5.403, 6.795], [6.835, 9.361, 7.822], [7.963, 9.176, 11.862], [10.258, 3.672, 9.901], [6.793, 7.977, 8.677], [0.389, 10.054, 5.288], [3.007, 0.001, 5.58], [4.591, 3.973, 13.167], [3.948, 2.685, 5.571], [2.846, 4.534, 8.816], [1.074, 7.456, 8.016], [0.328, 6.162, 5.25], [9.141, 1.09, 8.578], [9.542, 6.713, 6.128], [1.552, 0.641, 9.751], [3.537, 4.511, 7.344], [4.888, 2.833, 12.042], [6.654, 1.938, 14.5], [9.95, 5.279, 10.223], [3.166, 1.264, 7.735], [1.465, 8.93, 7.376], [5.969, 2.564, 9.646], [3.557, 7.744, 11.432], [2.218, 7.992, 5.051], [8.098, 1.162, 12.433], [8.881, 6.52, 15.802], [8.254, 5.712, 6.015], [10.384, 0.017, 11.891], [6.946, 0.243, 6.952], [4.606, 2.476, 10.504], [9.9, 8.888, 23.545], [2.897, 2.39, 21.976], [8.146, 4.794, 23.972], [8.149, 0.98, 22.457], [9.895, 2.392, 21.974], [4.648, 0.98, 22.46], [8.328, 5.397, 18.807], [8.736, 9.299, 19.253], [2.897, 7.638, 21.96], [1.148, 10.032, 23.977], [8.142, 1.248, 20.207], [8.152, 10.036, 23.978], [9.899, 5.111, 22.157], [6.399, 8.889, 23.549], [6.397, 10.365, 22.168], [1.15, 6.226, 22.44], [1.198, 1.202, 20.257], [10.079, 1.512, 18.006], [4.645, 10.036, 23.983], [0.913, 9.287, 14.571], [9.904, 7.638, 21.957], [2.899, 3.644, 23.558], [6.398, 3.647, 23.553], [8.146, 2.35, 23.929], [2.972, 2.334, 19.876], [9.897, 3.645, 23.556], [9.9, 10.365, 22.161], [6.75, 9.814, 17.379], [3.072, 2.485, 16.235], [2.106, 0.268, 14.241], [4.65, 2.348, 23.933], [4.486, 6.601, 20.171], [2.632, 7.488, 19.847], [1.148, 0.979, 22.456], [10.048, 2.677, 19.723], [1.056, 6.394, 20.38], [1.148, 7.59, 23.916], [9.912, 7.873, 19.901], [1.149, 4.788, 23.973], [0.886, 5.12, 17.749], [2.693, 6.109, 18.24], [4.694, 1.178, 20.31], [6.398, 5.112, 22.152], [8.151, 7.596, 23.911], [6.394, 2.391, 21.973], [2.9, 5.109, 22.159], [4.438, 5.082, 18.761], [8.149, 6.229, 22.438], [1.398, 3.678, 19.367], [4.65, 4.793, 23.974], [9.685, 4.032, 18.127], [2.898, 8.887, 23.548], [2.755, 1.442, 18.032], [8.224, 0.337, 18.119], [1.144, 2.345, 23.93], [3.708, 0.713, 15.308], [9.798, 7.421, 11.598], [0.651, 9.303, 17.327], [6.4, 7.642, 21.959], [8.231, 6.641, 20.325], [6.903, 1.954, 18.102], [1.632, 3.884, 16.393], [8.304, 3.784, 20.16], [1.117, 8.962, 20.088], [4.652, 7.595, 23.911], [3.783, 3.509, 14.453], [6.553, 2.739, 19.891], [2.898, 10.363, 22.164], [4.258, 3.703, 17.297], [4.454, 3.714, 20.113], [4.649, 6.228, 22.438], [1.663, 10.248, 18.631], [3.279, 9.08, 18.77], [1.004, 1.228, 11.309], [1.206, 1.543, 15.464], [5.836, 9.037, 19.624], [6.397, 4.704, 18.732], [8.076, 2.391, 13.636], [10.326, 5.773, 15.904], [0.37, 2.91, 11.202], [9.14, 0.18, 16.099], [7.801, 6.085, 16.942], [6.669, 3.72, 16.168], [0.65, 4.221, 13.833], [10.01, 6.615, 18.35], [10.239, 9.238, 15.85], [2.182, 1.262, 12.577], [10.079, 1.694, 16.166], [6.506, 9.98, 14.902], [8.964, 8.102, 15.625]]}, "structure_after_r2SCAN": {"cell_angstrom": [10.5, 10.5, 29.0], "elements": "O O Si O Si O Si O O O O Si O Si O O Si O O O O O O Si O O O O Si O O O Si Si Si O O Si O O Si O Si O O Si Si O O Si O Si Si O Si Si O O O O O O O O O O O Si O O Si Si Hf O O Hf O Hf Hf O O O O O O Hf O Hf O O O O O Hf Hf O Hf Hf O O Hf Hf O O Hf Hf Hf O O Hf O Hf O O O O O O Hf Hf O O O Hf O Hf O O O O O O O O O O O O Hf O O O Hf Hf O Al O Ra O Al O O O O Ra Ra O Al O Al Ra O", "tags": "111000110001001010101111110011110111101001001100010100001011100110110101222222112212222211212222122111211211212111222212121211211121111121121121111111111111111111", "positions_angstrom": [[8.499, 3.608, 10.048], [3.357, 6.05, 9.707], [0.323, 6.62, 10.729], [10.055, 2.446, 8.813], [4.059, 4.326, 5.863], [10.076, 6.903, 7.655], [3.12, 6.074, 11.471], [8.825, 3.125, 14.965], [9.13, 8.247, 5.777], [6.52, 6.773, 7.618], [8.006, 0.011, 5.709], [3.942, 7.958, 9.925], [5.602, 4.932, 5.798], [1.937, 6.441, 5.556], [1.123, 7.51, 9.604], [5.473, 0.71, 6.446], [7.345, 5.687, 13.079], [7.048, 4.171, 7.85], [7.28, 6.837, 11.923], [9.766, 10.467, 7.562], [8.682, 0.52, 10.009], [5.487, 7.889, 9.618], [3.352, 9.239, 9.172], [3.016, 0.411, 9.182], [3.585, 3.486, 9.772], [8.184, 4.384, 12.661], [3.003, 5.303, 5.017], [2.064, 6.485, 7.181], [8.768, 0.356, 11.655], [8.091, 6.32, 14.361], [1.289, 4.3, 8.903], [3.707, 4.949, 12.352], [3.913, 1.186, 6.29], [8.263, 7.933, 11.286], [7.303, 3.29, 9.135], [4.222, 0.951, 10.134], [1.519, 6.165, 11.736], [9.46, 9.825, 6.072], [5.828, 5.259, 13.439], [7.665, 1.368, 7.903], [1.809, 9.397, 5.813], [8.053, 7.878, 9.651], [6.841, 5.403, 6.795], [6.835, 9.361, 7.822], [7.998, 9.403, 11.88], [10.356, 3.728, 9.859], [6.793, 7.977, 8.677], [0.389, 10.054, 5.288], [3.007, 0.001, 5.58], [4.847, 3.85, 13.331], [3.948, 2.685, 5.571], [2.851, 4.54, 8.824], [1.074, 7.456, 8.016], [0.328, 6.162, 5.25], [9.141, 1.09, 8.578], [9.542, 6.713, 6.128], [1.596, 0.674, 9.804], [3.537, 4.511, 7.344], [4.767, 2.784, 12.038], [6.17, 2.842, 14.052], [10.046, 5.347, 10.201], [3.166, 1.264, 7.735], [1.465, 8.93, 7.376], [6.017, 2.678, 9.743], [3.653, 7.647, 11.478], [2.218, 7.992, 5.051], [7.946, 1.415, 12.537], [8.68, 7.012, 15.753], [8.254, 5.712, 6.015], [10.307, 0.352, 12.027], [6.946, 0.243, 6.952], [4.595, 2.476, 10.512], [9.644, 9.61, 23.559], [2.64, 3.113, 21.99], [7.889, 5.517, 23.986], [7.893, 1.703, 22.471], [9.638, 3.115, 21.988], [4.391, 1.703, 22.474], [8.081, 6.032, 18.832], [8.376, 9.947, 19.343], [2.641, 8.361, 21.974], [0.892, 10.755, 23.991], [7.94, 1.947, 20.225], [7.895, 10.759, 23.992], [9.642, 5.834, 22.171], [6.143, 9.612, 23.563], [6.141, 11.088, 22.182], [0.894, 6.948, 22.454], [0.924, 1.892, 20.281], [9.817, 2.119, 17.967], [4.389, 10.758, 23.997], [0.762, 9.717, 14.847], [9.647, 8.361, 21.971], [2.643, 4.366, 23.572], [6.142, 4.37, 23.567], [7.89, 3.073, 23.943], [2.717, 3.024, 19.868], [9.64, 4.367, 23.57], [9.644, 11.088, 22.175], [6.481, 10.473, 17.357], [2.838, 3.059, 16.323], [1.845, 0.749, 14.398], [4.394, 3.071, 23.947], [4.221, 7.303, 20.201], [2.364, 8.173, 19.861], [0.892, 1.702, 22.47], [9.74, 3.304, 19.738], [0.79, 7.084, 20.385], [0.892, 8.312, 23.93], [9.633, 8.545, 19.894], [0.892, 5.511, 23.987], [0.66, 5.741, 17.79], [2.443, 6.762, 18.263], [4.468, 1.909, 20.307], [6.142, 5.834, 22.166], [7.895, 8.319, 23.925], [6.137, 3.114, 21.987], [2.644, 5.831, 22.173], [4.182, 5.755, 18.847], [7.893, 6.952, 22.452], [1.153, 4.34, 19.384], [4.394, 5.515, 23.988], [9.444, 4.654, 18.171], [2.642, 9.61, 23.562], [2.428, 2.031, 18.081], [7.966, 0.937, 18.128], [0.888, 3.068, 23.944], [3.408, 1.138, 15.491], [9.818, 7.552, 11.558], [0.15, 9.842, 17.539], [6.144, 8.364, 21.973], [7.982, 7.308, 20.332], [6.704, 2.603, 18.14], [1.443, 4.502, 16.419], [8.032, 4.466, 20.193], [0.833, 9.652, 20.191], [4.396, 8.318, 23.925], [3.832, 3.766, 14.617], [6.271, 3.41, 19.902], [2.642, 11.086, 22.178], [3.942, 4.224, 17.508], [4.183, 4.431, 20.218], [4.393, 6.95, 22.452], [1.302, 10.892, 18.688], [2.924, 9.743, 18.738], [1.07, 1.349, 11.35], [0.892, 2.202, 15.378], [5.533, 9.802, 19.725], [6.128, 5.367, 18.733], [7.845, 2.867, 13.496], [10.158, 6.378, 15.954], [0.475, 3.021, 11.175], [8.856, 0.688, 16.09], [7.592, 6.581, 16.877], [6.367, 4.336, 16.209], [0.386, 4.752, 13.959], [9.742, 7.236, 18.371], [9.918, 9.718, 15.957], [2.324, 1.198, 12.532], [9.77, 2.201, 16.128], [6.157, 10.574, 14.931], [8.676, 8.59, 15.509]]}, "run_times": ["melt and quench of 2 cells with the learned potential PET-MAD, 64 runs (162 atoms): 1,942 to 4,843 s each on 4 vCPUs (AMD EPYC, Intel Xeon).", "r²SCAN relaxation, 128 runs (162 atoms): 213 to 3,487 s each on 16 vCPUs (AMD EPYC, Intel Xeon).", "HSE06 single point, 4 runs (162 atoms): 489 to 642 s each on 16 vCPUs (AMD EPYC)."]}